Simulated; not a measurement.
{"material": "amorphous SiO₂/largely crystalline HfO₂ with an oxide layer of 75% Sc and 25% Mo", "family": "dipole layers between amorphous silica and largely crystalline hafnia", "design": {"dopant": "Sc", "codopant": "Mo", "share": 25}, "added_cations_1e14_per_cm2": {"Mo": 1.81, "Sc": 5.44}, "method": "Learned potentials made this structure. NEP89 quenched the two films, and PET-MAD relaxed them, and then, with every mass set to 25 u, melted the middle of the stack at 5000 K, held it at 3200 K for 4.5 ps, cooled it to 1400 K in 9 ps and then to 100 K, and relaxed it. r²SCAN at 500 eV (PAW, Γ point, dipole correction) then relaxed it for up to 12 steps, towards 0.12 eV/Å. Atoms tagged 0 stayed where the potentials put them, and those tagged 2 moved as one body. The undoped stacks' and crystalline oxides' values were calculated beforehand in the DFT code, with the same PAW files. A threshold shift is the vacuum step of a blank, which is the same stack with a layer of HfO₂, less this stack's.", "check_against_measurements": "This method missed its check: for six elements, differences between mean shifts were 0.32 V off, where 0.25 was allowed and predicting no change gives 0.44. That supports a large change's direction, and not its size. The other quantities are unchecked. No measured shift was compared for Mo. Measured with Sc alone, in other stacks: −0.05 V for a whole film of its oxide, with fixed charge taken out (Adachi et al., ECS Transactions 11(4), 157, 2007).", "limits": "There is no silicon channel, gate metal or fixed charge, and the layer was put at the interface by hand. The potentials have no explicit long-range electrostatics. PET-MAD's energies favour large dipoles more than r²SCAN's do, so it probably exaggerates differences between layers. The slab's free faces can set its gap. The melt's height is fixed by an assumed volume for each oxide, which the added thickness mostly repeats.", "note": "This is one small glass. Its step scatters from glass to glass by 0.6 to 1.2 V, depending on the layer, so only the mean of many is a prediction. A state's shares are as the DFT code divides it among the atoms, and another division would give other shares.", "zero_of_the_shifts": "The blank only adds HfO₂ to HfO₂, which should shift nothing, yet its vacuum step lies 0.26 ± 0.05 V from that of the stack with no layer, for an unknown cause. So the zero of these shifts is unsure by about that much, and those from the blank were mostly more negative than the measured ones. This layer's mean shift is negative from the blank and positive from the stack with no layer, so the calculation doesn't show which way it moves a threshold.", "threshold_shift_of_all_cells_V": {"mean": -0.052, "standard_error": 0.078, "cells": 125, "mean_from_the_stack_with_no_layer": 0.204}, "r2SCAN": {"vacuum_step_hafnia_less_silica_eV": -2.101, "slab_gap_eV": 1.827, "highest_filled_state_shares": {"O": 0.95, "Si": 0.05, "Hf": 0.0, "Mo": 0.0, "Sc": 0.0}, "lowest_empty_state_shares": {"O": 0.38, "Si": 0.01, "Hf": 0.02, "Mo": 0.57, "Sc": 0.02}, "threshold_shift_V": 0.157, "largest_force_left_eV_per_angstrom": 0.09, "dopants": {"Mo": {"effective_coordination_number": 4.14, "oxygen_bond_angstrom": 1.791, "share_of_its_oxygens_on_Si": 0.22, "share_of_its_oxygens_on_Hf": 0.44}, "Sc": {"effective_coordination_number": 5.05, "oxygen_bond_angstrom": 2.085, "share_of_its_oxygens_on_Si": 0.25, "share_of_its_oxygens_on_Hf": 0.71}}, "Si_O_Si_bridges": 43, "oxygens_on_one_Si": 11, "O_O_bonds": 0}, "structure_from_the_learned_potentials": {"cell_angstrom": [10.5, 10.5, 29.0], "elements": "O O O O O Si Si O Si Si Si Si O O O O O O Si O O O Si O Si Si O Si Si O O O O O O Si O O O O Si O O O O Si Si Si O O O Si Si Si O O O O O O O Si O O O Si O O Si Si O O Hf Hf O Hf Hf O Hf O O O O O Hf O O O O Hf O O Hf Hf Hf Hf Hf O Hf O O Hf Hf O O O O O O O O Hf O O Hf O Hf O O O O O Hf O O Hf O O O O O Hf O O O O Hf O Hf O O O Hf O Mo O O Sc O Sc O Sc Sc O O O O O O O O O O Sc O Mo Sc", "tags": "11100010101011010011110001001100010111001110101101010011110111000111000021212112221112111112212111112221211122222222222121111112212221112112122211111111111111111111111", "positions_angstrom": [[7.27, 0.74, 9.616], [1.886, 6.93, 10.298], [1.118, 4.732, 13.527], [3.056, 2.138, 5.221], [9.836, 2.84, 7.514], [6.588, 8.017, 8.471], [0.121, 4.111, 12.338], [6.633, 6.939, 7.266], [2.676, 8.221, 9.467], [5.746, 5.693, 6.778], [7.699, 4.566, 16.537], [9.728, 3.36, 5.959], [9.072, 9.673, 10.447], [8.888, 8.476, 16.543], [7.892, 8.933, 8.316], [1.259, 9.124, 10.016], [4.562, 0.267, 6.388], [6.863, 2.815, 7.454], [5.184, 7.178, 10.984], [2.758, 1.157, 11.284], [9.159, 3.97, 12.997], [6.533, 7.518, 10.04], [1.737, 2.535, 6.055], [1.404, 1.349, 7.131], [3.181, 6.99, 6.634], [1.234, 5.531, 9.985], [0.522, 5.616, 8.463], [4.098, 9.515, 7.255], [7.481, 1.921, 15.563], [6.658, 4.483, 13.371], [2.936, 9.624, 8.407], [5.341, 8.984, 8.144], [10.031, 4.957, 6.085], [0.459, 0.099, 11.914], [1.696, 6.51, 6.233], [1.159, 1.369, 11.159], [4.011, 8.204, 10.564], [9.917, 8.061, 12.011], [3.284, 7.019, 8.269], [5.412, 4.876, 8.14], [6.467, 1.734, 10.614], [0.585, 1.613, 9.644], [4.794, 5.608, 10.82], [1.871, 3.975, 6.823], [4.195, 3.183, 11.998], [6.883, 3.196, 5.859], [3.705, 4.638, 11.524], [4.045, 1.566, 12.19], [3.531, 8.483, 6.132], [3.962, 1.182, 13.746], [0.426, 2.668, 5.099], [0.084, 9.225, 11.098], [5.512, 3.273, 8.254], [0.095, 1.511, 8.086], [0.046, 5.074, 11.037], [8.954, 5.612, 16.579], [2.436, 4.468, 10.506], [0.728, 2.66, 12.035], [6.562, 4.777, 5.73], [7.482, 2.647, 11.483], [8.202, 0.61, 16.245], [8.424, 10.247, 9.055], [9.449, 0.382, 7.989], [4.343, 6.039, 6.054], [8.344, 2.953, 5.251], [7.681, 3.288, 12.96], [5.582, 2.765, 9.746], [7.325, 6.702, 18.395], [0.892, 5.282, 6.925], [4.426, 1.811, 6.012], [4.299, 2.592, 7.435], [5.72, 2.302, 5.164], [7.35, 1.799, 23.471], [2.081, 0.27, 18.462], [2.097, 0.656, 23.89], [9.118, 5.558, 18.771], [3.85, 1.806, 23.471], [5.669, 1.726, 19.598], [9.201, 0.08, 18.221], [2.094, 5.909, 23.898], [0.347, 3.059, 21.892], [9.097, 8.349, 23.84], [5.582, 4.232, 20.2], [6.046, 7.589, 15.355], [3.867, 8.077, 19.785], [5.602, 0.655, 23.894], [0.363, 8.547, 14.614], [3.749, 9.348, 18.205], [2.083, 9.477, 20.199], [7.287, 9.208, 15.645], [9.136, 7.006, 20.138], [0.345, 5.584, 22.084], [3.845, 7.059, 23.468], [0.375, 8.14, 19.779], [9.098, 9.717, 22.362], [5.61, 5.528, 18.618], [7.32, 8.197, 19.777], [7.402, 4.219, 18.166], [5.584, 5.978, 14.144], [3.858, 6.129, 15.301], [9.095, 5.907, 23.901], [0.347, 1.802, 23.471], [5.599, 9.72, 22.366], [0.26, 6.742, 18.188], [5.597, 5.911, 23.898], [5.97, 2.042, 16.098], [0.409, 9.42, 18.188], [2.14, 6.908, 19.844], [7.35, 0.334, 22.073], [5.597, 3.097, 23.845], [9.098, 3.094, 23.854], [2.096, 9.723, 22.362], [2.094, 8.35, 23.834], [0.346, 8.31, 21.881], [7.348, 7.056, 23.47], [0.346, 0.337, 22.076], [9.097, 4.466, 22.379], [7.357, 3.057, 21.892], [5.594, 8.352, 23.84], [2.108, 4.209, 20.19], [3.848, 8.311, 21.882], [5.537, 9.447, 20.192], [0.271, 2.745, 19.696], [2.127, 1.695, 19.925], [5.348, 9.952, 16.266], [2.062, 5.381, 18.516], [3.101, 3.377, 15.238], [7.352, 8.306, 21.884], [3.846, 5.583, 22.085], [3.733, 1.448, 17.92], [3.851, 0.337, 22.078], [5.597, 4.471, 22.376], [2.099, 3.097, 23.846], [5.947, 7.282, 12.468], [9.145, 9.504, 20.1], [2.082, 8.01, 16.532], [0.346, 7.058, 23.468], [9.092, 4.16, 20.261], [3.891, 2.799, 19.657], [9.096, 0.65, 23.892], [0.33, 4.244, 18.379], [7.349, 5.583, 22.084], [2.094, 4.47, 22.375], [3.849, 3.059, 21.889], [2.516, 4.912, 14.764], [7.274, 9.664, 18.291], [8.357, 3.221, 15.973], [5.426, 0.109, 18.391], [7.728, 9.235, 13.754], [7.985, 8.418, 12.063], [5.415, 0.918, 11.538], [4.194, 1.306, 15.689], [10.266, 7.176, 16.258], [3.828, 4.29, 18.263], [2.156, 0.257, 16.096], [3.648, 5.372, 13.054], [6.287, 5.101, 16.021], [1.514, 5.475, 16.138], [0.389, 1.394, 18.113], [8.86, 1.672, 19.448], [7.548, 1.98, 13.938], [5.551, 6.924, 20.093], [3.349, 8.788, 14.377], [4.323, 8.06, 16.378], [4.106, 6.804, 18.01], [1.887, 9.175, 15.229], [7.3, 2.869, 19.868]]}, "structure_after_r2SCAN": {"cell_angstrom": [10.5, 10.5, 29.0], "elements": "O O O O O Si Si O Si Si Si Si O O O O O O Si O O O Si O Si Si O Si Si O O O O O O Si O O O O Si O O O O Si Si Si O O O Si Si Si O O O O O O O Si O O O Si O O Si Si O O Hf Hf O Hf Hf O Hf O O O O O Hf O O O O Hf O O Hf Hf Hf Hf Hf O Hf O O Hf Hf O O O O O O O O Hf O O Hf O Hf O O O O O Hf O O Hf O O O O O Hf O O O O Hf O Hf O O O Hf O Mo O O Sc O Sc O Sc Sc O O O O O O O O O O Sc O Mo Sc", "tags": "11100010101011010011110001001100010111001110101101010011110111000111000021212112221112111112212111112221211122222222222121111112212221112112122211111111111111111111111", "positions_angstrom": [[7.212, 0.742, 9.548], [1.89, 6.91, 10.32], [1.002, 4.828, 13.37], [3.056, 2.138, 5.221], [9.836, 2.84, 7.514], [6.588, 8.017, 8.471], [0.03, 4.081, 12.249], [6.633, 6.939, 7.266], [2.632, 8.219, 9.424], [5.746, 5.693, 6.778], [7.501, 4.809, 16.219], [9.728, 3.36, 5.959], [9.044, 9.788, 10.443], [8.664, 8.71, 16.289], [7.892, 8.933, 8.316], [1.142, 9.05, 9.864], [4.562, 0.267, 6.388], [6.863, 2.815, 7.454], [5.111, 7.238, 10.905], [2.75, 1.232, 11.121], [9.071, 3.99, 12.91], [6.516, 7.55, 10.034], [1.737, 2.535, 6.055], [1.404, 1.349, 7.131], [3.181, 6.99, 6.634], [1.218, 5.527, 9.959], [0.522, 5.616, 8.463], [4.098, 9.515, 7.255], [7.24, 2.136, 15.363], [6.589, 4.706, 13.142], [2.936, 9.624, 8.407], [5.341, 8.984, 8.144], [10.031, 4.957, 6.085], [0.554, 0.022, 11.87], [1.696, 6.51, 6.233], [1.145, 1.366, 11.127], [3.951, 8.27, 10.52], [9.82, 8.023, 11.85], [3.284, 7.019, 8.269], [5.412, 4.876, 8.14], [6.445, 1.749, 10.556], [0.527, 1.62, 9.647], [4.767, 5.666, 10.707], [1.871, 3.975, 6.823], [4.211, 3.244, 11.902], [6.883, 3.196, 5.859], [3.687, 4.673, 11.397], [4.017, 1.633, 12.05], [3.531, 8.483, 6.132], [3.804, 1.271, 13.583], [0.426, 2.668, 5.099], [0.038, 9.208, 11.008], [5.512, 3.273, 8.254], [0.095, 1.511, 8.086], [-0.001, 5.006, 10.93], [8.72, 5.884, 16.196], [2.415, 4.443, 10.408], [0.668, 2.618, 12.046], [6.562, 4.777, 5.73], [7.467, 2.733, 11.327], [8.019, 0.829, 15.944], [8.396, 10.274, 9.023], [9.449, 0.382, 7.989], [4.343, 6.039, 6.054], [8.344, 2.953, 5.251], [7.543, 3.443, 12.787], [5.508, 2.756, 9.73], [7.075, 6.969, 18.019], [0.892, 5.282, 6.925], [4.426, 1.811, 6.012], [4.299, 2.592, 7.435], [5.72, 2.302, 5.164], [7.084, 2.088, 23.075], [1.817, 0.556, 18.084], [1.831, 0.944, 23.495], [8.882, 5.846, 18.408], [3.583, 2.095, 23.075], [5.401, 2.012, 19.261], [8.967, 0.344, 17.857], [1.828, 6.198, 23.503], [0.081, 3.348, 21.496], [8.831, 8.638, 23.444], [5.328, 4.525, 19.801], [5.812, 7.801, 15.14], [3.602, 8.364, 19.396], [5.336, 0.944, 23.498], [0.058, 8.855, 14.301], [3.489, 9.629, 17.817], [1.823, 9.772, 19.813], [7.05, 9.407, 15.396], [8.88, 7.3, 19.759], [0.079, 5.873, 21.688], [3.579, 7.348, 23.072], [0.127, 8.426, 19.393], [8.832, 10.006, 21.966], [5.35, 5.809, 18.217], [7.058, 8.46, 19.387], [7.205, 4.494, 17.834], [5.406, 6.141, 13.956], [3.634, 6.404, 15.033], [8.829, 6.196, 23.505], [0.08, 2.091, 23.076], [5.332, 10.009, 21.97], [0.027, 7.018, 17.833], [5.331, 6.2, 23.502], [5.79, 2.237, 16.048], [0.175, 9.692, 17.804], [1.88, 7.206, 19.491], [7.084, 0.623, 21.677], [5.33, 3.386, 23.45], [8.832, 3.383, 23.458], [1.83, 10.012, 21.966], [1.828, 8.639, 23.438], [0.08, 8.599, 21.486], [7.082, 7.345, 23.075], [0.08, 0.626, 21.68], [8.831, 4.755, 21.983], [7.09, 3.346, 21.496], [5.327, 8.64, 23.444], [1.858, 4.494, 19.815], [3.582, 8.6, 21.486], [5.274, 9.736, 19.806], [0.0, 3.027, 19.308], [1.853, 1.988, 19.542], [5.104, 10.199, 15.93], [1.818, 5.678, 18.152], [3.015, 3.581, 15.063], [7.086, 8.595, 21.488], [3.58, 5.872, 21.689], [3.481, 1.723, 17.593], [3.584, 0.626, 21.682], [5.331, 4.76, 21.98], [1.833, 3.386, 23.45], [5.831, 7.421, 12.376], [8.887, 9.792, 19.716], [1.791, 8.315, 16.133], [0.079, 7.347, 23.072], [8.838, 4.446, 19.887], [3.623, 3.089, 19.284], [8.83, 0.939, 23.496], [0.077, 4.522, 18.013], [7.083, 5.872, 21.689], [1.828, 4.759, 21.979], [3.583, 3.348, 21.493], [2.372, 5.094, 14.579], [7.009, 9.909, 17.901], [8.136, 3.447, 15.68], [5.196, 0.403, 18.043], [7.611, 9.356, 13.535], [7.896, 8.462, 11.901], [5.41, 0.946, 11.506], [3.984, 1.556, 15.478], [10.071, 7.485, 15.906], [3.568, 4.559, 17.882], [1.938, 0.529, 15.745], [3.556, 5.443, 12.885], [6.036, 5.295, 15.776], [1.346, 5.668, 15.926], [0.127, 1.669, 17.735], [8.596, 1.955, 19.054], [7.201, 2.163, 13.747], [5.288, 7.212, 19.688], [3.076, 9.011, 13.983], [4.032, 8.368, 16.02], [3.798, 7.074, 17.652], [1.623, 9.485, 14.812], [7.039, 3.145, 19.485]]}, "run_times": ["melt and quench of 2 cells with the learned potential PET-MAD, 64 runs (167 atoms): 2,486 to 5,265 s each on 4 vCPUs (AMD EPYC, Intel Xeon).", "r²SCAN relaxation, 127 runs (167 atoms): 100 to 968 s each on 16 vCPUs (AMD EPYC, Intel Xeon).", "HSE06 single point, 4 runs (167 atoms): 435 to 449 s each on 16 vCPUs (AMD EPYC)."]}